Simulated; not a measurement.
{"material": "amorphous Be₀.₈Al₀.₂O₁.₁ on monolayer MoS₂", "family": "amorphous insulators on monolayer channels", "design": {"channel": "MoS2", "host": "Be", "guest": "Al", "share": 0.2, "nitrogen": 0}, "what": "one periodic stack of amorphous Be₀.₈Al₀.₂O₁.₁ and monolayer MoS₂, with two interfaces", "formula": "Al16Be64Mo12H8O92S24", "method": "A stack is periodic, with one perfect trigonal prismatic sheet of 12 formula units between the two faces of a film of the insulator. The film was melted and quenched alone by the learned potential PET-MAD, with every mass set to 25 u, and four hydrogens on each face, which extra anions balance (two H₂O in an oxide). Restraints kept it within 21 Å, the anions apart, and each hydrogen on an anion near its face. That potential, with D3's dispersion, laid the sheet on the film and set the stack's height. Then r²SCAN+rVV10 relaxed its atoms for up to about eight steps at Γ, and r²SCAN at one other k-point lined up the sheet and the film's middle by the potentials at their atoms. The insulator's edges are medians over 6 cells of the glass alone, which PET-MAD quenched and r²SCAN relaxed. They are from PBE0 with 1/ε∞ of exact exchange, in one snapshot of PET-MAD's zero-point and 300 K vibrations. The sheet is cut from the 2H crystal, as r²SCAN+rVV10 relaxes that. Its edges are the free sheet's in HSE06, each moved as spin–orbit coupling moves r²SCAN's. The code is our DFT code, but for the crystal, the spin–orbit shifts and the glass's ε∞, which are VASP's.", "check_against_measurements": {"summary": "This method failed its check, against 20 barriers for holes by photoemission on MoS₂ and WS₂ of one or more layers. A change of insulator was 1.31 eV off (root mean square), where 0.5 was allowed and predicting no change gives 1.28. The values were 1.0 eV off, and the worst, one each of TiO₂ and ZnO, 2.5 eV. Three changes of channel on silica were 0.95 eV off, against 0.57. Six conduction edges by internal photoemission were from 0.4 eV too low to 1.4 eV too high. These figures are from before hydrogen was tethered to the anions in the melt. The channel's gap, which the barrier for electrons subtracts, is unchecked, as are the density, the permittivity and the bonds.", "properties": {}}, "caveats": ["The barriers rest on the dipoles of the film's faces, which the potential and the assumed amount of hydrogen set, and the standard errors leave that out. The potential feels no long-range field, and nothing keeps a film unpolarised. So a stack's barriers are for the film's middle, between faces whose own can differ by 2 eV. An insulator that is grown on a sheet may meet it quite differently, and its screening of the sheet's gap isn't included.", "A stack has a gap if r²SCAN gives it over 0.3 eV at its one k-point. The others are averaged in, and the mean is unsound if they are the majority.", "By our own rule, a cell is partly crystallised if its cations' strongest Bragg peak is over half a perfect crystal's. Glassy ones have 0.15 to 0.4 of it, and some lie between.", "The hybrid's gaps of these glasses can miss those of real films by about 2 eV either way. Silica's is 9.9 eV against a measured 8.9 (Afanas'ev and Stesmans, 2000).", "The quick quench leaves defects in some films, such as molecules of water, or silicon with under four anions."], "this_stack": {"electron_barrier_ev": 3.533, "hole_barrier_ev": 2.38, "r2scan_gap_at_one_k_point_ev": 1.914}, "mean_of_all_stacks": {"electron_barrier_ev": 3.667, "hole_barrier_ev": 2.246, "percent_with_a_gap": 100.0}, "partly_crystallised": false, "strongest_bragg_peak_of_the_cations": 0.252, "closest_pair_across_without_hydrogen": {"atoms": "S–Be", "angstrom": 2.93}, "hydrogens_on_no_anion": 0, "oxygens_with_two_or_more_hydrogens": 0, "quench_ps": 15.3, "structure_from_learned_potential": {"lattice_angstrom": [[11.0, 0.0, 0.0], [-5.5, 9.526, 0.0], [0.0, 0.0, 24.812]], "sites_fractional": [["Mo", 0.1861, 0.6937, 0.0613], ["S", 0.8537, 0.3618, 0.9996], ["S", 0.8528, 0.3621, 0.1245], ["Mo", 0.3535, 0.0282, 0.0619], ["S", 0.0194, 0.6939, 0.9986], ["S", 0.0194, 0.6947, 0.1239], ["Mo", 0.1851, 0.1937, 0.0626], ["S", 0.8527, 0.861, 0.999], ["S", 0.8549, 0.8617, 0.1241], ["Mo", 0.3533, 0.5291, 0.0627], ["S", 0.0197, 0.1952, 1.0], ["S", 0.0189, 0.195, 0.1251], ["Mo", 0.5219, 0.8612, 0.0615], ["S", 0.1868, 0.5267, 0.9992], ["S", 0.1857, 0.5289, 0.1248], ["Mo", 0.5208, 0.3618, 0.0629], ["S", 0.1873, 0.0288, 0.9993], ["S", 0.1852, 0.0264, 0.1243], ["Mo", 0.6866, 0.6943, 0.062], ["S", 0.3539, 0.3625, 0.0016], ["S", 0.3521, 0.3608, 0.1247], ["Mo", 0.8535, 0.028, 0.0622], ["S", 0.5197, 0.6934, 0.9991], ["S", 0.5211, 0.696, 0.1249], ["Mo", 0.6868, 0.1946, 0.0621], ["S", 0.3542, 0.8614, 0.9987], ["S", 0.3554, 0.861, 0.1233], ["Mo", 0.8525, 0.5279, 0.0617], ["S", 0.5202, 0.1957, 0.9995], ["S", 0.5198, 0.1937, 0.1248], ["Mo", 0.0197, 0.8609, 0.0612], ["S", 0.6855, 0.5275, 0.9995], ["S", 0.6875, 0.5292, 0.1252], ["Mo", 0.0197, 0.3613, 0.0623], ["S", 0.6875, 0.0286, 0.9992], ["S", 0.687, 0.0281, 0.1248], ["Be", 0.6043, 0.4913, 0.4488], ["O", 0.7663, 0.845, 0.2473], ["Be", 0.8695, 0.7371, 0.4031], ["O", 0.0991, 0.4214, 0.5397], ["Be", 0.9199, 0.9301, 0.6472], ["O", 0.8743, 0.3306, 0.2491], ["Al", 0.0776, 0.7067, 0.4228], ["O", 0.0204, 0.8195, 0.4482], ["Be", 0.5412, 0.4356, 0.2669], ["O", 0.8408, 0.3125, 0.5833], ["O", 0.652, 0.0723, 0.8042], ["Be", 0.6928, 0.3292, 0.4548], ["Be", 0.4119, 0.2365, 0.4252], ["O", 0.3276, 0.1374, 0.2514], ["Be", 0.2851, 0.5104, 0.7377], ["O", 0.2465, 0.1074, 0.5695], ["O", 0.629, 0.1763, 0.4828], ["O", 0.3202, 0.3063, 0.8876], ["O", 0.652, 0.8337, 0.7851], ["Be", 0.9585, 0.7822, 0.8465], ["Al", 0.6775, 0.4547, 0.3599], ["Al", 0.0264, 0.2453, 0.7769], ["Al", 0.789, 0.3383, 0.7176], ["O", 0.4262, 0.3354, 0.7867], ["O", 0.207, 0.2811, 0.5044], ["O", 0.0812, 0.6376, 0.489], ["O", 0.1606, 0.4446, 0.7776], ["Be", 0.1449, 0.3029, 0.6694], ["O", 0.025, 0.2167, 0.7063], ["O", 0.3672, 0.884, 0.7732], ["O", 0.6041, 0.7877, 0.679], ["O", 0.065, 0.8306, 0.5599], ["Be", 0.7066, 0.8654, 0.4148], ["Be", 0.4906, 0.6645, 0.4689], ["O", 0.4287, 0.842, 0.3237], ["Be", 0.3112, 0.9823, 0.2672], ["O", 0.3462, 0.4967, 0.5893], ["Al", 0.181, 0.5529, 0.4907], ["O", 0.324, 0.5732, 0.3375], ["Be", 0.2401, 0.1452, 0.5085], ["Be", 0.7231, 0.5423, 0.8567], ["Be", 0.3875, 0.1457, 0.6037], ["O", 0.4739, 0.5148, 0.4586], ["O", 0.5845, 0.0059, 0.628], ["Be", 0.1847, 0.1915, 0.3588], ["Be", 0.998, 0.8677, 0.5048], ["Al", 0.6546, 0.688, 0.6389], ["Be", 0.1914, 0.4725, 0.8438], ["Al", 0.4637, 0.4486, 0.8477], ["O", 0.5864, 0.748, 0.3705], ["O", 0.0876, 0.3236, 0.8706], ["Be", 0.0592, 0.6825, 0.5481], ["O", 0.115, 0.8306, 0.8332], ["O", 0.1016, 0.0349, 0.3704], ["O", 0.8838, 0.623, 0.8587], ["O", 0.3117, 0.9777, 0.6362], ["Be", 0.541, 0.3597, 0.6613], ["O", 0.2124, 0.8548, 0.2263], ["O", 0.3599, 0.5395, 0.8514], ["O", 0.2, 0.4747, 0.4316], ["O", 0.5961, 0.3883, 0.868], ["O", 0.6883, 0.0176, 0.3], ["Be", 0.9825, 0.3752, 0.8778], ["O", 0.636, 0.7945, 0.4731], ["Be", 0.0129, 0.4763, 0.25], ["O", 0.6629, 0.3307, 0.6636], ["Be", 0.7712, 0.0851, 0.3529], ["Be", 0.9326, 0.938, 0.2585], ["Al", 0.9909, 0.2556, 0.2821], ["O", 0.4073, 0.4447, 0.247], ["Be", 0.0683, 0.7691, 0.2558], ["O", 0.3055, 0.2764, 0.4001], ["O", 0.3799, 0.1664, 0.4807], ["Al", 0.7688, 0.1591, 0.4565], ["O", 0.7269, 0.0249, 0.4099], ["O", 0.8662, 0.5809, 0.5726], ["O", 0.1258, 0.429, 0.2513], ["Be", 0.4519, 0.725, 0.3439], ["Be", 0.0325, 0.4755, 0.79], ["Be", 0.9061, 0.3599, 0.3724], ["Be", 0.7159, 0.7615, 0.819], ["Be", 0.2027, 0.3726, 0.5639], ["Be", 0.1578, 0.2284, 0.8652], ["O", 0.0806, 0.9988, 0.6417], ["Be", 0.3162, 0.7508, 0.7396], ["O", 0.2846, 0.4232, 0.69], ["Be", 0.9444, 0.3021, 0.5432], ["O", 0.8264, 0.33, 0.4278], ["Be", 0.1132, 0.9383, 0.3286], ["Al", 0.2607, 0.9544, 0.7969], ["Be", 0.7307, 0.9939, 0.796], ["Be", 0.1668, 0.9513, 0.6013], ["O", 0.958, 0.6804, 0.3687], ["Be", 0.1532, 0.1357, 0.6094], ["Be", 0.9616, 0.5688, 0.3291], ["O", 0.8177, 0.2896, 0.8735], ["O", 0.7967, 0.421, 0.3292], ["Be", 0.3014, 0.8363, 0.3505], ["O", 0.6809, 0.3084, 0.7758], ["Be", 0.8847, 0.1449, 0.6771], ["O", 0.1616, 0.2711, 0.3129], ["Be", 0.8999, 0.7394, 0.5832], ["Be", 0.049, 0.6118, 0.7143], ["Be", 0.7625, 0.2399, 0.8107], ["O", 0.1289, 0.2575, 0.6094], ["O", 0.8324, 0.0041, 0.6481], ["Be", 0.9542, 0.0093, 0.8351], ["Be", 0.4873, 0.1877, 0.2472], ["O", 0.8885, 0.081, 0.8032], ["O", 0.365, 0.7705, 0.6079], ["O", 0.6066, 0.3411, 0.2527], ["O", 0.2016, 0.6998, 0.6949], ["Be", 0.4243, 0.9267, 0.6227], ["Be", 0.2789, 0.2084, 0.7716], ["O", 0.8261, 0.7475, 0.525], ["O", 0.9277, 0.4914, 0.6827], ["Be", 0.0301, 0.6431, 0.834], ["O", 0.9073, 0.1795, 0.502], ["Al", 0.2958, 0.3905, 0.4464], ["Be", 0.5338, 0.9726, 0.2938], ["Be", 0.6987, 0.7729, 0.5232], ["O", 0.569, 0.331, 0.4082], ["O", 0.6928, 0.4586, 0.489], ["Be", 0.7734, 0.987, 0.2621], ["O", 0.0218, 0.8771, 0.2758], ["Be", 0.0393, 0.1625, 0.4971], ["O", 0.393, 0.6661, 0.7469], ["Be", 0.1979, 0.5634, 0.3777], ["Al", 0.6722, 0.1979, 0.6211], ["Be", 0.3036, 0.08, 0.6849], ["Be", 0.496, 0.0083, 0.8028], ["O", 0.7813, 0.197, 0.6805], ["O", 0.7099, 0.5994, 0.4037], ["O", 0.2468, 0.927, 0.3267], ["O", 0.0755, 0.5292, 0.8558], ["O", 0.9333, 0.0831, 0.2546], ["O", 0.2357, 0.7287, 0.3967], ["Be", 0.6223, 0.6364, 0.3619], ["Be", 0.7844, 0.58, 0.5231], ["O", 0.5988, 0.5259, 0.3171], ["O", 0.6315, 0.6098, 0.8382], ["O", 0.4247, 0.0899, 0.8281], ["O", 0.01, 0.612, 0.2667], ["O", 0.1536, 0.1976, 0.8004], ["Be", 0.3903, 0.4621, 0.644], ["Be", 0.5068, 0.1685, 0.5139], ["O", 0.0956, 0.6183, 0.5974], ["O", 0.0541, 0.0318, 0.4876], ["Al", 0.5338, 0.271, 0.8129], ["Al", 0.267, 0.443, 0.2891], ["Al", 0.4225, 0.6736, 0.5705], ["O", 0.5252, 0.1783, 0.5758], ["Be", 0.5515, 0.7603, 0.7382], ["O", 0.55, 0.5074, 0.6527], ["O", 0.9022, 0.2285, 0.3453], ["O", 0.872, 0.8495, 0.8338], ["O", 0.3874, 0.2291, 0.657], ["Be", 0.2194, 0.6933, 0.6345], ["Be", 0.01, 0.9587, 0.4215], ["Al", 0.9207, 0.4837, 0.6124], ["O", 0.4795, 0.0497, 0.2602], ["O", 0.058, 0.0702, 0.885], ["Be", 0.6694, 0.9369, 0.6503], ["O", 0.9056, 0.3212, 0.7753], ["O", 0.8382, 0.7682, 0.6352], ["O", 0.2613, 0.0675, 0.7444], ["O", 0.0237, 0.605, 0.7728], ["O", 0.6052, 0.7301, 0.5752], ["O", 0.8516, 0.8693, 0.4039], ["O", 0.0422, 0.5006, 0.3587], ["Be", 0.7583, 0.3559, 0.2711], ["O", 0.3657, 0.6607, 0.5035], ["H", 0.2617, 0.167, 0.242], ["H", 0.2553, 0.8018, 0.2149], ["H", 0.7059, 0.7552, 0.2626], ["H", 0.3772, 0.4156, 0.21], ["H", 0.4074, 0.6267, 0.8314], ["H", 0.7646, 0.3227, 0.8933], ["H", 0.3461, 0.2423, 0.903], ["H", 0.0169, 0.0481, 0.9201]]}, "structure_after_r2scan": {"lattice_angstrom": [[11.0, 0.0, 0.0], [-5.5, 9.526, 0.0], [0.0, 0.0, 24.812]], "sites_fractional": [["Mo", 0.2659, 0.7253, 0.0592], ["S", 0.9336, 0.3913, 0.9965], ["S", 0.9343, 0.3941, 0.122], ["Mo", 0.433, 0.0591, 0.0599], ["S", 0.0996, 0.726, 0.9957], ["S", 0.0974, 0.7233, 0.1213], ["Mo", 0.2661, 0.2251, 0.06], ["S", 0.9316, 0.8917, 0.9979], ["S", 0.9339, 0.892, 0.1233], ["Mo", 0.4331, 0.5599, 0.0601], ["S", 0.0997, 0.2254, 0.9978], ["S", 0.1006, 0.2268, 0.1236], ["Mo", 0.6, 0.8924, 0.0601], ["S", 0.2669, 0.5587, 0.9964], ["S", 0.2662, 0.56, 0.1229], ["Mo", 0.6008, 0.3922, 0.0607], ["S", 0.2669, 0.0596, 0.9965], ["S", 0.2659, 0.0582, 0.1225], ["Mo", 0.7653, 0.7248, 0.0604], ["S", 0.4352, 0.3935, 0.9982], ["S", 0.4326, 0.3919, 0.1228], ["Mo", 0.9331, 0.0595, 0.0609], ["S", 0.5997, 0.7258, 0.997], ["S", 0.5991, 0.7255, 0.1233], ["Mo", 0.7666, 0.2252, 0.0601], ["S", 0.4338, 0.8928, 0.9967], ["S", 0.4322, 0.8917, 0.1226], ["Mo", 0.9325, 0.5589, 0.0586], ["S", 0.6003, 0.2261, 0.9972], ["S", 0.5998, 0.2245, 0.1233], ["Mo", 0.1001, 0.8922, 0.0595], ["S", 0.764, 0.5583, 0.9968], ["S", 0.7679, 0.5591, 0.1232], ["Mo", 0.1007, 0.3928, 0.0598], ["S", 0.7671, 0.0589, 0.9972], ["S", 0.7659, 0.059, 0.1236], ["Be", 0.5965, 0.4925, 0.4481], ["O", 0.7603, 0.8481, 0.245], ["Be", 0.8641, 0.74, 0.4034], ["O", 0.0856, 0.4124, 0.5398], ["Be", 0.9017, 0.9215, 0.6471], ["O", 0.8644, 0.3356, 0.248], ["Al", 0.0663, 0.6933, 0.4187], ["O", 0.987, 0.785, 0.4496], ["Be", 0.531, 0.4423, 0.2675], ["O", 0.823, 0.3013, 0.5838], ["O", 0.6285, 0.0577, 0.8065], ["Be", 0.678, 0.3242, 0.4548], ["Be", 0.4011, 0.2291, 0.4232], ["O", 0.32, 0.1449, 0.2529], ["Be", 0.2607, 0.4988, 0.7383], ["O", 0.2279, 0.0951, 0.5677], ["O", 0.6149, 0.1704, 0.4824], ["O", 0.2974, 0.2985, 0.8904], ["O", 0.629, 0.8198, 0.7866], ["Be", 0.9326, 0.7699, 0.8487], ["Al", 0.6615, 0.4507, 0.3575], ["Al", 0.0031, 0.2336, 0.7762], ["Al", 0.7641, 0.3222, 0.7181], ["O", 0.4058, 0.3245, 0.7887], ["O", 0.1924, 0.2699, 0.5019], ["O", 0.0801, 0.6353, 0.4883], ["O", 0.135, 0.4351, 0.7778], ["Be", 0.1235, 0.2912, 0.6691], ["O", 0.0022, 0.2055, 0.7055], ["O", 0.3419, 0.8711, 0.7742], ["O", 0.5844, 0.7768, 0.6801], ["O", 0.044, 0.8154, 0.5596], ["Be", 0.6946, 0.8665, 0.4161], ["Be", 0.4801, 0.6618, 0.4685], ["O", 0.425, 0.8445, 0.3216], ["Be", 0.3046, 0.9896, 0.2689], ["O", 0.3299, 0.4856, 0.5905], ["Al", 0.1703, 0.5428, 0.4911], ["O", 0.3088, 0.5739, 0.3375], ["Be", 0.229, 0.1379, 0.507], ["Be", 0.6986, 0.5295, 0.8588], ["Be", 0.3676, 0.132, 0.6033], ["O", 0.464, 0.5117, 0.4558], ["O", 0.5622, 0.991, 0.6267], ["Be", 0.1728, 0.179, 0.3571], ["Be", 0.9719, 0.8478, 0.5038], ["Al", 0.6372, 0.6769, 0.6408], ["Be", 0.1671, 0.4628, 0.8443], ["Al", 0.4394, 0.4367, 0.8491], ["O", 0.572, 0.7456, 0.3732], ["O", 0.065, 0.3156, 0.8731], ["Be", 0.0645, 0.6853, 0.5454], ["O", 0.0886, 0.8198, 0.8333], ["O", 0.0863, 0.0223, 0.3693], ["O", 0.8594, 0.6109, 0.8603], ["O", 0.2909, 0.9663, 0.6358], ["Be", 0.5199, 0.3472, 0.6615], ["O", 0.2205, 0.8657, 0.2233], ["O", 0.3356, 0.5283, 0.851], ["O", 0.1895, 0.4697, 0.4306], ["O", 0.5736, 0.375, 0.8701], ["O", 0.688, 0.0261, 0.3004], ["Be", 0.9587, 0.3665, 0.8801], ["O", 0.6238, 0.7946, 0.4748], ["Be", 0.0058, 0.4786, 0.2477], ["O", 0.6392, 0.3145, 0.6641], ["Be", 0.7705, 0.0971, 0.3532], ["Be", 0.9296, 0.94, 0.2547], ["Al", 0.9823, 0.2565, 0.281], ["O", 0.3968, 0.4475, 0.2467], ["Be", 0.0739, 0.7767, 0.2519], ["O", 0.2941, 0.2686, 0.3982], ["O", 0.3675, 0.1592, 0.4791], ["Al", 0.7575, 0.1569, 0.4579], ["O", 0.722, 0.0294, 0.409], ["O", 0.8196, 0.5599, 0.5799], ["O", 0.1158, 0.4285, 0.2526], ["Be", 0.4409, 0.7253, 0.3444], ["Be", 0.006, 0.4629, 0.7906], ["Be", 0.8999, 0.3717, 0.3761], ["Be", 0.689, 0.7484, 0.8226], ["Be", 0.1875, 0.3641, 0.5648], ["Be", 0.1365, 0.2225, 0.8658], ["O", 0.0627, 0.9896, 0.6407], ["Be", 0.2924, 0.7384, 0.74], ["O", 0.2621, 0.4111, 0.6909], ["Be", 0.9303, 0.2927, 0.545], ["O", 0.8137, 0.3276, 0.429], ["Be", 0.08, 0.898, 0.3325], ["Al", 0.2365, 0.9434, 0.7975], ["Be", 0.7082, 0.9807, 0.7968], ["Be", 0.1456, 0.9388, 0.6004], ["O", 0.9728, 0.724, 0.3587], ["Be", 0.1377, 0.1263, 0.6085], ["Be", 0.958, 0.5894, 0.3269], ["O", 0.7935, 0.2808, 0.875], ["O", 0.7975, 0.4411, 0.3281], ["Be", 0.2991, 0.8412, 0.3499], ["O", 0.6565, 0.2934, 0.7767], ["Be", 0.8617, 0.132, 0.6764], ["O", 0.1551, 0.2664, 0.3116], ["Be", 0.8777, 0.7235, 0.5856], ["Be", 0.0237, 0.5969, 0.7147], ["Be", 0.7385, 0.2262, 0.812], ["O", 0.1108, 0.2465, 0.6087], ["O", 0.8121, 0.9936, 0.646], ["Be", 0.926, 0.9953, 0.8385], ["Be", 0.4795, 0.1955, 0.2527], ["O", 0.8674, 0.067, 0.8031], ["O", 0.339, 0.7554, 0.6077], ["O", 0.5993, 0.349, 0.2561], ["O", 0.1769, 0.6849, 0.6954], ["Be", 0.4017, 0.9128, 0.6225], ["Be", 0.2582, 0.2007, 0.7722], ["O", 0.8055, 0.7369, 0.5271], ["O", 0.9051, 0.4745, 0.6833], ["Be", 0.0044, 0.6316, 0.834], ["O", 0.8938, 0.1711, 0.5028], ["Al", 0.2847, 0.3836, 0.4446], ["Be", 0.5317, 0.9791, 0.2944], ["Be", 0.6826, 0.7686, 0.5254], ["O", 0.5578, 0.324, 0.4052], ["O", 0.6748, 0.4504, 0.4887], ["Be", 0.7691, 0.989, 0.2625], ["O", 0.016, 0.8753, 0.2699], ["Be", 0.024, 0.151, 0.4959], ["O", 0.3704, 0.6547, 0.7473], ["Be", 0.194, 0.5728, 0.3807], ["Al", 0.6514, 0.1841, 0.6214], ["Be", 0.2807, 0.0691, 0.6849], ["Be", 0.4718, 0.9947, 0.8042], ["O", 0.7556, 0.1798, 0.6815], ["O", 0.7068, 0.5971, 0.4024], ["O", 0.2348, 0.9216, 0.325], ["O", 0.0513, 0.5197, 0.8565], ["O", 0.9279, 0.0859, 0.2537], ["O", 0.2401, 0.7391, 0.398], ["Be", 0.6162, 0.6403, 0.3637], ["Be", 0.7572, 0.5663, 0.5269], ["O", 0.5839, 0.5297, 0.318], ["O", 0.6064, 0.5964, 0.8409], ["O", 0.4006, 0.0771, 0.8293], ["O", 0.0152, 0.6185, 0.2657], ["O", 0.1363, 0.1976, 0.8006], ["Be", 0.3714, 0.4508, 0.6459], ["Be", 0.4914, 0.1596, 0.5135], ["O", 0.0684, 0.6069, 0.5969], ["O", 0.0342, 0.0167, 0.4846], ["Al", 0.5116, 0.2586, 0.8146], ["Al", 0.2571, 0.4414, 0.2902], ["Al", 0.4053, 0.6628, 0.572], ["O", 0.5057, 0.1661, 0.5754], ["Be", 0.5295, 0.7479, 0.739], ["O", 0.5304, 0.4962, 0.6551], ["O", 0.9022, 0.2455, 0.3453], ["O", 0.8428, 0.8365, 0.8407], ["O", 0.3648, 0.2173, 0.656], ["Be", 0.1932, 0.6775, 0.6348], ["Be", 0.9928, 0.961, 0.4203], ["Al", 0.8933, 0.4725, 0.613], ["O", 0.4763, 0.0597, 0.2635], ["O", 0.0405, 0.0622, 0.8839], ["Be", 0.6485, 0.9239, 0.6494], ["O", 0.8808, 0.3067, 0.7764], ["O", 0.8212, 0.7601, 0.6376], ["O", 0.239, 0.0579, 0.745], ["O", 0.9951, 0.5914, 0.7731], ["O", 0.5876, 0.7214, 0.5772], ["O", 0.8369, 0.8667, 0.4038], ["O", 0.0277, 0.5289, 0.3726], ["Be", 0.7532, 0.3653, 0.2713], ["O", 0.3541, 0.6498, 0.5043], ["H", 0.2585, 0.181, 0.2611], ["H", 0.2716, 0.8177, 0.216], ["H", 0.7021, 0.7581, 0.2614], ["H", 0.366, 0.4121, 0.2105], ["H", 0.3831, 0.6136, 0.8298], ["H", 0.7409, 0.3195, 0.8917], ["H", 0.3215, 0.2316, 0.9044], ["H", 0.0112, 0.028, 0.9199]]}, "definitions": "The barrier for holes is the channel's valence edge less the insulator's, and that for electrons is the insulator's conduction edge less the channel's. By our own rule, the glass's valence edge passes over one filled level for every 20 anions, which in oxides usually puts it 0.2 to 0.7 eV under the highest, and with nitrogen can put it further. Its conduction edge passes over up to as many empty levels that are spread over fewer than ten atoms.", "run_times": ["r²SCAN and HSE06 on the channel in our DFT code, 2 runs (3 to 12 atoms): 8 to 30 s each on 16 vCPUs (AMD EPYC, Intel Xeon).", "melt, quench and vibrations of the glass with PET-MAD, 6 runs (147 atoms): 2,526 to 6,368 s each on 4 vCPUs (AMD EPYC).", "r²SCAN relaxation of the glass in our DFT code, 6 runs (147 atoms): 114 to 233 s each on 16 vCPUs (AMD EPYC).", "levels of the glass in our DFT code, once with HSE06 and twice with dielectric-dependent PBE0, 6 runs (147 atoms): 139 to 283 s each on 16 vCPUs (AMD EPYC, Intel Xeon).", "melt and quench of the film with PET-MAD, 16 runs (180 atoms): 2,249 to 5,730 s each on 4 vCPUs (AMD EPYC, Intel Xeon).", "relaxation of the sheet on the film with PET-MAD and D3, 16 runs (216 atoms): 363 to 1,248 s each on 4 vCPUs (AMD EPYC).", "r²SCAN+rVV10 relaxation of the stack in our DFT code, 16 runs (216 atoms): 49 to 238 s each on 16 vCPUs (AMD EPYC, Intel Xeon)."]}